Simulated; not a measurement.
{"formula": "MnGe13Si17P", "space_group": "Pm", "property": "relaxed structure and formation energy", "method": {"name": "r²SCAN", "program": "dft", "known_error": "On alloys and other crystals with few anions or none in our tests, it missed measured formation enthalpies by 0.05 eV per atom and volumes by 1.5% on average. Its competing phases and elements may have used any of our builds. Put on one zero, their energies agreed within 0.13 meV per atom in nine of ten, but about one magnetic run in fifty ended in another state."}, "notes": ["A learned potential took the relaxation's first steps, and DFT finished it. No distortion of lower symmetry was looked for, except any that an order of spins or orbitals brings, so the crystal may be unstable against one.", "The hull is built from a list of measured and predicted phases of these elements, in the same method. Most of those were relaxed by a learned potential and then loosely by DFT, which in a few left the potential's cell as it was.", "In our tests the cohesive energies of 22 transition metals missed by 0.4 eV per atom on average, and a compound carries its elements' errors in proportion.", "A label such as Ge1 counts that element's sites, in the structure's order.", "Our list of phases has no other structure of this formula, so none was compared.", "Its gap is called direct or indirect in the zone of the magnetic cell, which is twice as large as the crystal's primitive cell and folds its bands.", "r²SCAN can choose the wrong magnetic order, or give one to a crystal that really has none."], "caution": "Some of these results are doubtful; see the notes after them.", "structure": {"cell": {"a": 5.581, "b": 3.918, "c": 30.916, "beta": 90.45}, "sites": [["Mn", "1a", -0.0259, 0, -0.0018], ["Ge", "1a", 0.0214, 0, 0.6246], ["Ge", "1a", 0.0327, 0, 0.8787], ["Ge", "1a", 0.0115, 0, 0.1208], ["Ge", "1a", 0.2634, 0, 0.4359], ["Ge", "1a", 0.2747, 0, 0.69], ["Ge", "1b", 0.5028, 0.5, 0.1856], ["Ge", "1b", 0.5217, 0.5, 0.9388], ["Ge", "1b", 0.5248, 0.5, 0.4358], ["Ge", "1b", 0.5343, 0.5, 0.6891], ["Ge", "1b", 0.7528, 0.5, 0.1212], ["Ge", "1b", 0.7659, 0.5, 0.2495], ["Ge", "1b", 0.7771, 0.5, 0.5012], ["Ge", "1b", 0.7876, 0.5, 0.7544], ["Si", "1a", 0.0126, 0, 0.372], ["Si", "1a", 0.037, 0, 0.7544], ["Si", "1a", 0.0271, 0, 0.5006], ["Si", "1a", 0.0167, 0, 0.2486], ["Si", "1a", 0.2542, 0, 0.1858], ["Si", "1a", 0.279, 0, 0.9434], ["Si", "1a", 0.2673, 0, 0.3109], ["Si", "1a", 0.2789, 0, 0.5623], ["Si", "1a", 0.2896, 0, 0.8159], ["Si", "1a", 0.2608, 0, 0.0573], ["Si", "1b", 0.5198, 0.5, 0.5634], ["Si", "1b", 0.5103, 0.5, 0.3118], ["Si", "1b", 0.5304, 0.5, 0.8166], ["Si", "1b", 0.4932, 0.5, 0.0591], ["Si", "1b", 0.7719, 0.5, 0.6248], ["Si", "1b", 0.7844, 0.5, 0.8778], ["Si", "1b", 0.7703, 0.5, 0.3724], ["P", "1b", 0.7466, 0.5, 0.0034]], "relaxed_in": "r²SCAN", "before_relaxation": {"source": "a calculated one from the Open Quantum Materials Database", "space_group": "Pm", "cell": {"a": 5.588, "b": 3.939, "c": 31.302, "beta": 90.15}, "sites": [["Mn", "1a", 0, 0, 0], ["Ge", "1a", 0.0164, 0, 0.6225], ["Ge", "1a", 0.0252, 0, 0.8741], ["Ge", "1a", 0.0326, 0, 0.1233], ["Ge", "1a", 0.2641, 0, 0.4362], ["Ge", "1a", 0.2671, 0, 0.6874], ["Ge", "1b", 0.5169, 0.5, 0.1871], ["Ge", "1b", 0.5232, 0.5, 0.9374], ["Ge", "1b", 0.5266, 0.5, 0.4358], ["Ge", "1b", 0.5266, 0.5, 0.6865], ["Ge", "1b", 0.7709, 0.5, 0.1223], ["Ge", "1b", 0.7765, 0.5, 0.2509], ["Ge", "1b", 0.7756, 0.5, 0.5012], ["Ge", "1b", 0.777, 0.5, 0.7515], ["Si", "1a", 0.0165, 0, 0.3725], ["Si", "1a", 0.0252, 0, 0.7512], ["Si", "1a", 0.0256, 0, 0.5007], ["Si", "1a", 0.0267, 0, 0.2507], ["Si", "1a", 0.2681, 0, 0.1883], ["Si", "1a", 0.2706, 0, 0.9394], ["Si", "1a", 0.2751, 0, 0.3124], ["Si", "1a", 0.2782, 0, 0.5615], ["Si", "1a", 0.279, 0, 0.8118], ["Si", "1a", 0.2815, 0, 0.0594], ["Si", "1b", 0.5153, 0.5, 0.5622], ["Si", "1b", 0.5169, 0.5, 0.3129], ["Si", "1b", 0.5178, 0.5, 0.813], ["Si", "1b", 0.5198, 0.5, 0.0592], ["Si", "1b", 0.7683, 0.5, 0.6227], ["Si", "1b", 0.7732, 0.5, 0.8742], ["Si", "1b", 0.7753, 0.5, 0.3726], ["P", "1b", 0.7634, 0.5, 0.0008]]}}, "values": {"formation_energy_eV_per_atom": 0.018, "energy_above_hull_meV_per_atom": 53, "cohesive_energy_eV_per_atom": 4.24, "band_gap_eV": 0.17, "gap_is_direct": false, "least_direct_gap_eV": 0.62, "density_g_per_cm3": 3.7, "volume_Å3_per_atom": 21.12, "magnetic_order": "antiferromagnetic", "kind_of_order_is_decided_in_this_method": true, "net_moment_μB_per_formula_unit": 0.0, "dimensions_of_bonding": 3, "is_polar": true, "nearest_neighbours_Å": {"Si–P": 2.24, "Mn–P": 2.34, "Ge–P": 2.35, "Si–Si": 2.35, "Ge–Si": 2.39}, "neighbours": {"Mn": "2 P at 2.34 Å and 2 Si at 2.41 and 2.42 Å [MnP₂Si₂ tetrahedron, angles 94 to 116°]", "Ge1, Ge11, Ge12 and Ge13": "3 Si at 2.40 to 2.41 Å and 1 Ge at 2.45 to 2.46 Å", "Ge2": "4 Si (2 at 2.40 and 2 at 2.42 Å) [tetrahedron]", "Ge3, Ge4 and Ge6": "2 Si at 2.40 to 2.42 Å and 2 Ge at 2.43 to 2.45 Å", "Ge5, Ge8, Ge9 and Ge10": "1 Si at 2.40 Å and 3 Ge at 2.43 to 2.46 Å", "Ge7": "1 P at 2.35 Å and 3 Si (2 at 2.39 and 1 at 2.40 Å) [GePSi₃ tetrahedron, angles 104 to 113°]", "Si1, Si8, Si9, Si11, Si12, Si13 and Si17": "3 Si at 2.35 to 2.38 Å and 1 Ge at 2.40 to 2.42 Å", "Si2, Si3, Si5, Si15 and Si16": "1 Si at 2.35 to 2.36 Å and 3 Ge at 2.40 to 2.41 Å", "Si4": "2 Si at 2.36 and 2.37 Å and 2 Ge at 2.41 Å", "Si6": "3 Ge (2 at 2.39 and 1 at 2.42 Å) and 1 Mn at 2.41 Å", "Si7": "4 Si (2 at 2.37 and 2 at 2.38 Å) [tetrahedron]", "Si10": "2 Si at 2.35 Å, 1 Ge at 2.42 Å and 1 Mn at 2.42 Å", "Si14": "1 P at 2.24 Å, 2 Si at 2.35 Å and 1 Ge at 2.40 Å", "P": "1 Si at 2.24 Å, 2 Mn at 2.34 Å and 1 Ge at 2.35 Å [PSiMn₂Ge tetrahedron, angles 103 to 114°]"}, "shortest_distances_of_other_pairs_Å": {"Mn–Ge": 3.68, "Mn–Mn": 3.92}, "lowest_mixture_of_other_formulas": [{"formula": "Si", "share_of_atoms": 0.488}, {"formula": "Ge", "share_of_atoms": 0.406}, {"formula": "MnSiP2", "space_group": "I-42d", "share_of_atoms": 0.062, "formation_energy_eV_per_atom": -0.39, "structure_is_from": "the Materials Project"}, {"formula": "Mn4Si7", "space_group": "C2/m", "share_of_atoms": 0.043, "formation_energy_eV_per_atom": -0.258, "structure_is_from": "our own calculations"}], "energy_above_that_mixture_meV_per_atom": 53}, "notes_on_the_results": {"notes": ["The formation energy is relative to antiferromagnetic δ-Mn (lower in r²SCAN than its usual form), diamond Ge, diamond Si and black P (measured enthalpies usually start from red P or else from white P, which lies higher).", "Calculated moments can open a gap as narrow as this crystal's in one that is really a metal, as r²SCAN's do in TaSe₂, though a real gap may also be wider."]}, "run_times": {"relaxation_and_ground_state": ["The learned potential PET-OMat, first guess at the structure, which DFT may not use (32 atoms): 22 s on 4 vCPUs (AMD EPYC).", "r²SCAN single point, 17 runs (spin-polarised): from 19 s (32 atoms, 20 k-points) to 1.9 min (32 atoms, 70 k-points, light settings) on 16 vCPUs, summing to 15 min.", "r²SCAN relaxation, 2 runs (spin-polarised): 2.3 min (64 atoms, 18 k-points, 7 steps) and 4.6 min (32 atoms, 60 k-points, 8 steps) on 16 vCPUs.", "r²SCAN single point with band energies, 3 runs (64 atoms, 30 k-points, spin-polarised): from 2.9 min (bands at 27 k-points) to 5.8 min (bands at 53 k-points) on 16 vCPUs, summing to 12 min.", "Together these used 9.2 vCPU-hours."]}}